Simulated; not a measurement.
{"formula": "Ti3Pd2Zn3", "space_group": "Immm", "property": "electric field gradients and quadrupole couplings", "method": {"name": "r²SCAN", "program": "our DFT code", "known_error": "In our tests on 74 crystals, none a known magnet or with a U, 83 quadrupole couplings lay typically 10% from the measured ones, but small ones can be far off, and in four salts with nearly degenerate d orbitals Fe's Mössbauer splittings were mostly 1.6 to 3 times too large."}, "notes": ["The gradients are for atoms at rest. Vzz is the tensor's principal value of largest size. A coupling is the size of eQVzz/h, for the isotope's tabulated quadrupole moment Q (Stone, IAEA, INDC(NDS)-0833, 2021). A site's number counts its element's sites in the structure's order.", "The gradient at Pd is what is left of large parts that cancel. In our repeats of gradients over 0.3 × 10²¹ V/m² that passed our other checks, our DFT code's and VASP's sizes differed by over a quarter at 3 of 36 sites of Pd and 12 of 55 of Pt.", "The gradients are those of the magnetic state, whose order, uneven filling of the orbitals or slight distortion can give a site a gradient or an asymmetry that the structure's symmetry forbids. Where it makes a site's atoms differ, the largest is given. An NQR line leaves out the hyperfine field of that order, which would split it.", "The remaining notes are on the crystal's structure and ground state.", "r²SCAN can give a metal moments that are too large, or that the real one lacks, and can choose the wrong order."], "caution": "Some of these results are doubtful; see the notes after them.", "values": {"sites": {"Ti1": {"Vzz_1e21_V_per_m2": 3.06, "asymmetry": 0.79, "isotope": "49Ti", "quadrupole_coupling_size_MHz": 18.3, "highest_NQR_line_MHz": 3.65}, "Ti2": {"Vzz_1e21_V_per_m2": 1.6, "asymmetry": 0.82, "isotope": "49Ti", "quadrupole_coupling_size_MHz": 9.57, "highest_NQR_line_MHz": 1.9}, "Pd": {"Vzz_1e21_V_per_m2": 1.56, "asymmetry": 0.64, "isotope": "105Pd", "quadrupole_coupling_size_MHz": 24.8, "highest_NQR_line_MHz": 6.97}, "Zn1": {"Vzz_1e21_V_per_m2": -3.99, "asymmetry": 0.07, "Vzz_axis": "along a", "isotope": "67Zn", "quadrupole_coupling_size_MHz": 11.8, "highest_NQR_line_MHz": 3.52}, "Zn2": {"Vzz_1e21_V_per_m2": -2.54, "asymmetry": 0.7, "Vzz_axis": "along a", "isotope": "67Zn", "quadrupole_coupling_size_MHz": 7.5, "highest_NQR_line_MHz": 2.09}}}, "structure": {"cell": {"a": 3.839, "b": 4.001, "c": 15.607}, "sites": [["Ti", "2a", 0, 0, 0], ["Ti", "4j", 0.5, 0, 0.3693], ["Pd", "4i", 0, 0, 0.2473], ["Zn", "2c", 0.5, 0.5, 0], ["Zn", "4j", 0.5, 0, 0.127]], "relaxed_in": "r²SCAN", "starting_structure": "a calculated one from the Alexandria database"}, "ground_state": {"method": "r²SCAN", "program": "our DFT code", "energy_above_hull_meV_per_atom": 46, "magnetic_order": "antiferromagnetic"}, "notes_on_the_results": {"notes": ["At Ti1, Ti2 and Pd, a coarser mesh of k-points may change the gradient by up to a quarter, or by 0.04 × 10²¹ V/m² where it is small.", "Where the asymmetry is near 1, Vzz's sign and axis say little.", "The remaining notes are on the crystal's structure and ground state.", "A non-collinear magnetic order, of which none was calculated, is likely to be lower.", "In its magnetic order, a distortion strains the crystal by up to 0.2%, which is averaged out in the structure that is given."]}, "run_times": {"this_property": ["Our DFT code, r²SCAN single point with electric field gradients, 2 runs (16 atoms, spin-polarised): 50 s (450 k-points) and 79 s (864 k-points) on 16 vCPUs (AMD EPYC)."]}}